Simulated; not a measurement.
{"formula": "Sr2MnIr4Ge3", "space_group": "P-4m2", "property": "Bader charges", "method": {"name": "r²SCAN, with Bader's analysis of the density", "program": "our DFT code", "known_error": "In our tests on over 100 crystals, our DFT code's and VASP's mean charges of an element differed by 0.01 e in the median, and by about 0.3 e at most, in perchlorates, where our DFT code's match a calculation with all the electrons."}, "notes": ["Sites are numbered by element in the order of the structure's list, and are given only where an element's atoms differ by 0.05 e or more.", "A Bader charge is not an oxidation state: in a salt it's usually smaller, and in an alloy it also counts how the atoms share the space.", "Our own script averages the atoms' charges, and gives any maximum of the density on a bond between two like atoms of a non-metal or metalloid to those atoms.", "Electrons between the atoms, as in an electride, count as an atom's unless the density has a maximum there.", "The values leave out spin–orbit coupling.", "The remaining notes are on the crystal's structure and ground state.", "r²SCAN can give a metal moments that are too large, or that the real one lacks, and can choose the wrong order."], "structure": {"cell": {"a": 4.245, "c": 10.391}, "sites": [["Sr", "2g", 0, 0.5, 0.2504], ["Mn", "1a", 0, 0, 0], ["Ir", "1c", 0.5, 0.5, 0.5], ["Ir", "1d", 0, 0, 0.5], ["Ir", "2g", 0, 0.5, 0.8693], ["Ge", "1b", 0.5, 0.5, 0], ["Ge", "2g", 0, 0.5, 0.6255]], "relaxed_in": "r²SCAN", "starting_structure": "a calculated one from the Alexandria database"}, "values": {"mean_charges_e": {"Sr": 1.4, "Mn": 0.77, "Ir": -1.09, "Ge": 0.27}, "charges_of_unlike_sites_e": {"Ir1": -0.83, "Ir2": -0.82, "Ir3": -1.36}, "mean_basin_volumes_Å3": {"Sr": 16.9, "Mn": 12.4, "Ir": 23.6, "Ge": 15.6}}, "ground_state": {"method": "r²SCAN", "program": "our DFT code", "energy_above_hull_meV_per_atom": 22, "magnetic_order": "antiferromagnetic"}, "run_times": {"this_property": ["Our DFT code, r²SCAN single point with Bader charges (20 atoms, 256 k-points, spin-polarised): 2.2 min on 16 vCPUs (AMD EPYC)."]}}